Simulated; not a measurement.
{"formula": "MgCr2F12", "space_group": "P-1", "property": "band gap", "method": {"name": "HSE06, without phonons or spin–orbit coupling", "program": "dft", "known_error": "In our tests on 44 magnetic insulators of 3d metals, HSE06 missed the measured gap, mostly an edge of absorption, by 0.7 eV on average, and was usually too wide."}, "notes": ["The least direct gap is taken within one spin.", "HSE06's band edges were sought on its k-mesh, at points where the ground state's bands lie at or near their edges, and where its own levels pointed to a narrower gap. So a place that symmetry doesn't fix is usually taken from those bands, and is only rough.", "Excitations within a partly filled d shell can absorb light far below this gap.", "Coordinates of k are in the reciprocal axes of the conventional cell.", "The remaining notes are on the crystal's structure and ground state.", "r²SCAN+U+rVV10 can choose the wrong magnetic order, or give one to a crystal that really has none."], "caution": "The crystal's structure or ground state is in some doubt; see the notes after the results.", "values": {"band_gap_eV": 2.75, "gap_type": "indirect", "valence_top_at": "near k = (−0.36, 0.25, 0.33)", "conduction_bottom_at": "Γ", "least_direct_gap_eV": 2.83, "least_direct_gap_at": "near k = (0.54, 0.16, −0.48)", "sizes_of_the_largest_moments_within_atomic_spheres_μB": {"Cr": 0.83}}, "structure": {"cell": {"a": 4.826, "b": 5.137, "c": 8.363, "alpha": 74.29, "beta": 89.72, "gamma": 63.17}, "sites": [["Mg", "1a", 0, 0, 0], ["Cr", "2i", 0.2661, 0.5094, 0.7357], ["F", "2i", 0.0092, 0.7369, 0.8632], ["F", "2i", 0.0072, 0.2719, 0.4403], ["F", "2i", 0.072, 0.2725, 0.8034], ["F", "2i", 0.4337, 0.7437, 0.7068], ["F", "2i", 0.4533, 0.7403, 0.0701], ["F", "2i", 0.5025, 0.2625, 0.6337]], "relaxed_in": "r²SCAN+U+rVV10 (U = 1 eV on Cr)", "starting_structure": "a calculated one from the Materials Project"}, "ground_state": {"method": "r²SCAN+U+rVV10", "program": "dft", "energy_above_hull_meV_per_atom": 0, "band_gap_eV": 0.8, "magnetic_order": "ferromagnetic", "kind_of_order_is_decided_in_this_method": false}, "notes_on_the_results": {"notes": ["Both edges belong to the majority spin.", "The remaining notes are on the crystal's structure and ground state.", "The magnetic order is undecided, since the lowest states are too close to rank with confidence.", "The gap depends on the order: in r²SCAN+U+rVV10 and on the same k-points, another state, with opposed spins and no net moment, has a gap that is 0.06 eV wider."]}, "run_times": {"this_property": ["HSE06 single point with band energies (15 atoms, 48 k-points, bands at 6 k-points, spin-polarised): 60 s on 16 vCPUs (AMD EPYC)."]}}